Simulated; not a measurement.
{"formula": "TiRh", "space_group": "P4/mmm", "property": "sound speeds, the Debye temperature, and rough estimates of the thermal conductivity", "method": {"name": "Christoffel's equation for sound, starting from the crystal as relaxed in vdW-DF-cx", "program": "VASP 6.6.1", "run_in": "vdW-DF-cx", "by_quantity": ["Debye temperature, longitudinal speed of sound, transverse speed of sound: vdW-DF-cx, from the elastic constants"], "in_general": "The elastic constants, from strained cells in the ground state's own method, give the speeds and the Debye temperature. Cahill's model gives the conductivity of a glass, and Slack's formula a rough one for the crystal, with no scattering calculated and the anharmonicity guessed from Poisson's ratio. In our test on 51 measured crystals, with r²SCAN's elastic constants, Slack's was typically off by a factor of 2.6, either way. The ground state's own program gives the stresses. Our own scripts fit the elastic constants to them, and apply the published formulas."}, "structure": {"cell": {"a": 2.927, "c": 3.382}, "sites": [["Ti", "1a", 0, 0, 0], ["Rh", "1d", 0.5, 0.5, 0.5]], "relaxed_in": "vdW-DF-cx", "starting_structure": "a calculated one from the Materials Project"}, "values": {"longitudinal_sound_speed_of_a_polycrystal_in_km/s": 5.69, "shear_sound_speed_of_a_polycrystal_in_km/s": 2.5, "Debye_mean_of_the_sound_speeds_in_km/s": 2.82, "highest_sound_speed_in_any_direction_in_km/s": 5.79, "lowest_sound_speed_in_any_direction_in_km/s": 2.37, "acoustic_impedance_of_a_polycrystal_in_MRayl": 49.2, "Debye_temperature_from_the_elastic_constants_in_K": 344, "least_lattice_thermal_conductivity_at_300_K_by_Cahill's_model_in_W/(m_K)": 0.88, "lattice_thermal_conductivity_at_300_K_by_Slack's_formula_in_W/(m_K)": null}, "notes_on_the_results": {"notes": ["Sound, from the elastic constants by VASP's vdW-DF-cx: in a polycrystal 5.69 km/s lengthwise and 2.50 in shear, from a bulk modulus of 208 GPa, a shear modulus of 53.9 GPa and a density of 8.64 g/cm³. Its acoustic impedance is 49.2 MRayl.", "The three waves' speeds in km/s are 5.79, 2.48 and 2.38 along a; 5.68, 2.48 and 2.48 along c. Over all directions they range from 2.37 to 5.79.", "Debye temperature: 344 K, from a mean speed of 2.82 km/s, which is over the single crystal's directions and weights the slowest waves most.", "Cahill's model gives 0.88 W/(m K) at 300 K for the conductivity that its lattice would have as a glass, which is roughly the least that it could have.", "In vdW-DF-cx it is a metal, whose electrons carry and scatter heat, so Slack's estimate is left out."]}, "run_times": {"this_calculation": ["The learned potential PET-OMat, finite-difference Hessian to precondition DFT's relaxation, 4 runs (2 atoms): 1 s each on 4 vCPUs (AMD EPYC), summing to 4 s.", "VASP, vdW-DF-cx relaxation in a fixed cell for the elastic constants, 4 runs (2 atoms, 18,816 k-points, 1 step): 4.3 to 25 min each on 16 vCPUs, summing to 55 min.", "Together these used 15 vCPU-hours."]}}